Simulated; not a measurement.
{"material": "Pm-3n Nb₃Sn(111) on P6₃/mmc C(0001)", "family": "joints between two conductors", "design": {"substrate": "C P6_3/mmc", "film": "Nb3Sn", "fit": 1}, "method": "One abrupt interface between two stoichiometric slabs in vacuum, at 0 K, with the film strained to the substrate. Indices are on the axes of each space group's standard setting. Each crystal was relaxed beforehand in r²SCAN+rVV10 in VASP. The learned potential PET-MAD ranked its faces and endings, and with D3 chose the arrangement, and but for magnetic metals and some other magnets set the film's thinning and inner displacements and each slab's far face, which DFT holds as they are. r²SCAN+rVV10 in our DFT code (PAW, 480 eV, dipole correction) relaxed up to 6 Å on each side of the interface, and the same atoms of each slab alone, for up to three pairs of endings. The values are those of the pair with the highest work of separation less the cost of its two cuts, which is the potential's less what the bare slabs gain in DFT.", "check_against_measurements": {"summary": "The works were compared with published values for 30 pairs. The 6 pairs of solid elements, whose values rest on estimated surface energies, were 0.27 J/m² off (root mean square), but the 24 of a metal on a carbide, nitride or boride, mostly measured as liquid drops and then raised by 28% (the median by which the solid metals' calculated surface energies exceed their liquids' measured surface tensions), were 1.3 J/m² too high on average, and their differences hardly beat predicting none (1.15 against 1.26 J/m²). The work functions of 41 faces, nearly all of elements, were 0.31 eV off, and 0.11 eV too low on average. Works between other compounds, and the distance, are unchecked. About a fifth of the library was added after this comparison: most of its magnets, ordered alloys and semimetals, every crystal of over 24 atoms, and those with Pr, Nd or a noble gas.", "properties": {"work of separation": {"bar": "missed, with an error in a change of 1.18 J/m², against a bar of 0.45 and 1.44 for predicting no change", "least_change_taken_as_resolved": "1.45 J/m²"}, "contact potential": {"bar": "missed, with an error in a change of 0.41 eV, against a bar of 0.30 and 0.82 for predicting no change", "least_change_taken_as_resolved": "0.45 eV"}}}, "warnings": ["Nothing tests how far the two crystals would react in time, or whether this interface could be grown. Other faces, endings or oxygen contents can give very different values."], "caution": "Some of these results are doubtful; see the notes after them.", "substrate": {"formula": "C", "space_group": "P6_3/mmc", "lattice_lengths_A": [2.456, 2.456, 6.64], "face": "(0001)", "cells_in_the_ending": 1, "outer_planes_before_relaxing": "C₂, C₂ at 3.3 Å", "bare_work_function_eV": 4.29}, "film": {"formula": "Nb3Sn", "space_group": "Pm-3n", "lattice_lengths_A": [5.291, 5.291, 5.291], "face": "(111)", "cells_in_the_ending": 1, "outer_planes_before_relaxing": "Nb₃, Sn at 0.8 Å, Nb₃ at 1.5 Å, Sn at 2.3 Å", "on_the_relaxed_bare_face": "each element's outermost atom lies at a depth of 0.0 Å for Nb and 0.5 Å for Sn", "note": "The lattice lengths are the unstrained crystal's, and the bare levels the strained film's.", "bare_work_function_eV": 3.72}, "fit": "1 cell of Nb₃Sn(111) on 9 of C(0001), with [01-1] along [11-20], in 47.0 Å² and 104 atoms; the film is strained by −1.5% and −1.5% in the plane and +1.7% along its normal", "values": {"work_of_separation_J_per_m2": 1.1, "shortest_distance_across_A": 2.36, "contact_potential_eV": -0.57}, "standard_errors": {"contact_potential_eV": 0.14}, "definitions": {"work_of_separation_J_per_m2": "The energy to part the interface into two relaxed slabs, with the film still strained.", "shortest_distance_across_A": "The shortest distance between an atom of the substrate and one of the film.", "contact_potential_eV": "The film's work function less the substrate's, on the bare faces that join.", "standard_errors": "Rough allowances for tied endings, a field in a slab, charge in r²SCAN's bands or a semimetal's gap on the k-mesh. They aren't statistical, and leave out the method's own error."}, "search": ["the learned potential PET-MAD, with D3's dispersion, relaxed 32 placings of 2 pairs of endings, and has a work of separation of 0.72 J/m² for this one", "C ends, before relaxing and in one cell of its face, in C₂, C₂ at 3.3 Å", "Nb₃Sn ends, before relaxing and in one cell of its face, in Nb₃, Sn at 0.8 Å, Nb₃ at 1.5 Å, Sn at 2.3 Å"], "other_endings": ["in the same DFT with Nb₃Sn ending in Sn, Nb₃ at 0.8 Å, Sn at 1.5 Å, Nb₃ at 2.3 Å, which ranks 0.76 J/m² behind: contact potential −0.14 eV and work of separation 0.37 J/m², with a bare work function of 4.15 eV for Nb₃Sn and Sn–C nearest across (its joined cell's furthest atom, of Sn, moved 0.47 Å)"], "bonding": "shortest distance across 2.36 Å (Nb–C, the film's atom first); contacts within 1.17 times their covalent radii and 0.7 Å of both atoms' shortest: Nb–C 38.3 per nm² at 2.36–2.66 Å", "structure": {"cell_A": [[7.368, 0.0, 0.0], [-3.684, 6.381, 0.0], [0.0, 0.0, 38.4]], "symbols": "C C C C C C C C C C C C C C C C C C C C C C C C C C C C C C C C C C C C C C C C C C C C C C C C C C C C C C C C C C C C C C C C C C C C C C C C Sn Nb Nb Nb Sn Nb Nb Nb Sn Nb Nb Nb Sn Nb Nb Nb Sn Nb Nb Nb Sn Nb Nb Nb Sn Nb Nb Nb Sn Nb Nb Nb", "substrate_atoms": 72, "positions_from_the_learned_potential_A": [[3.66, 6.38, 7.09], [-0.02, 1.41, 7.09], [3.68, 6.38, 10.6], [1.22, 0.71, 10.6], [0.03, 0.02, 14.08], [0.03, 1.44, 14.08], [0.06, 0.01, 17.41], [1.28, 0.72, 17.41], [6.12, 2.12, 7.09], [-1.25, 3.54, 7.09], [6.13, 2.12, 10.6], [-0.01, 2.83, 10.6], [-1.19, 2.15, 14.08], [-1.19, 3.57, 14.08], [-1.17, 2.14, 17.41], [0.05, 2.84, 17.42], [4.89, 4.25, 7.09], [-2.48, 5.67, 7.09], [4.91, 4.25, 10.6], [-1.23, 4.96, 10.6], [-2.42, 4.28, 14.08], [-2.42, 5.7, 14.08], [-2.4, 4.25, 17.43], [-1.17, 4.96, 17.46], [-1.25, 6.38, 7.09], [2.44, 1.41, 7.09], [-1.23, 6.38, 10.6], [3.68, 0.71, 10.6], [2.49, 0.02, 14.08], [2.49, 1.44, 14.08], [2.51, 0.01, 17.44], [3.74, 0.73, 17.45], [1.21, 2.12, 7.09], [1.21, 3.54, 7.09], [1.22, 2.12, 10.6], [2.45, 2.83, 10.6], [1.26, 2.15, 14.08], [1.26, 3.57, 14.08], [1.29, 2.14, 17.41], [2.51, 2.85, 17.43], [-0.02, 4.25, 7.09], [-0.02, 5.67, 7.09], [-0.01, 4.25, 10.6], [1.22, 4.96, 10.6], [0.03, 4.28, 14.08], [0.03, 5.7, 14.08], [0.06, 4.26, 17.43], [1.3, 4.97, 17.46], [1.21, 6.38, 7.09], [4.89, 1.41, 7.09], [1.22, 6.38, 10.6], [6.13, 0.71, 10.6], [4.95, 0.02, 14.08], [4.95, 1.44, 14.08], [4.98, 0.01, 17.43], [6.2, 0.72, 17.41], [3.66, 2.12, 7.09], [3.66, 3.54, 7.09], [3.68, 2.12, 10.6], [4.91, 2.83, 10.6], [3.72, 2.15, 14.08], [3.72, 3.57, 14.08], [3.74, 2.15, 17.43], [4.97, 2.84, 17.42], [2.44, 4.25, 7.09], [2.44, 5.67, 7.09], [2.45, 4.25, 10.6], [3.68, 4.96, 10.6], [2.49, 4.28, 14.08], [2.49, 5.7, 14.08], [2.53, 4.26, 17.44], [3.75, 4.97, 17.43], [0.08, 5.69, 31.31], [2.05, 3.49, 30.39], [4.69, 2.12, 30.39], [-2.81, 5.09, 30.4], [0.09, 1.44, 29.77], [1.92, 5.61, 29.01], [2.92, 0.95, 29.01], [-0.91, 4.13, 29.0], [3.77, 3.57, 28.08], [5.63, 1.42, 27.46], [-2.67, 6.25, 27.46], [0.98, 3.02, 27.46], [0.08, 5.69, 26.66], [-1.78, 3.56, 25.87], [2.86, 5.14, 25.87], [2.86, 1.98, 25.88], [0.08, 1.44, 25.1], [-1.75, 5.68, 24.34], [1.01, 4.11, 24.34], [4.68, 0.9, 24.34], [3.77, 3.56, 23.58], [1.93, 1.47, 22.78], [-0.87, 3.03, 22.79], [2.87, 6.2, 22.78], [0.09, 5.69, 22.11], [1.95, 3.65, 21.23], [4.6, 1.95, 21.24], [-2.62, 5.1, 21.23], [0.09, 1.44, 20.57], [1.79, 5.85, 19.77], [2.8, 0.72, 19.77], [-0.63, 4.14, 19.78]], "relaxed_positions_A": [[3.66, 6.38, 7.09], [-0.02, 1.41, 7.09], [3.68, 6.38, 10.6], [1.22, 0.71, 10.6], [0.02, 0.01, 13.95], [0.02, 1.43, 13.95], [0.05, 0.01, 17.33], [1.3, 0.72, 17.3], [6.12, 2.12, 7.09], [-1.25, 3.54, 7.09], [6.13, 2.12, 10.6], [-0.01, 2.83, 10.6], [-1.21, 2.13, 13.95], [-1.21, 3.55, 13.94], [-1.16, 2.16, 17.33], [0.07, 2.86, 17.3], [4.89, 4.25, 7.09], [-2.48, 5.67, 7.09], [4.91, 4.25, 10.6], [-1.23, 4.96, 10.6], [-2.44, 4.26, 13.95], [-2.44, 5.68, 13.94], [-2.38, 4.28, 17.4], [-1.16, 4.97, 17.14], [-1.25, 6.38, 7.09], [2.44, 1.41, 7.09], [-1.23, 6.38, 10.6], [3.68, 0.71, 10.6], [2.48, 0.01, 13.94], [2.48, 1.42, 13.94], [2.52, 0.01, 17.12], [3.75, 0.73, 17.14], [1.21, 2.12, 7.09], [1.21, 3.54, 7.09], [1.22, 2.12, 10.6], [2.45, 2.83, 10.6], [1.25, 2.13, 13.95], [1.25, 3.55, 13.94], [1.31, 2.13, 17.33], [2.52, 2.84, 17.42], [-0.02, 4.25, 7.09], [-0.02, 5.67, 7.09], [-0.01, 4.25, 10.6], [1.22, 4.96, 10.6], [0.02, 4.26, 13.94], [0.02, 5.68, 13.93], [0.07, 4.27, 17.12], [1.3, 4.98, 17.14], [1.21, 6.38, 7.09], [4.89, 1.41, 7.09], [1.22, 6.38, 10.6], [6.13, 0.71, 10.6], [4.93, 0.01, 13.93], [4.93, 1.43, 13.94], [4.98, 0.02, 17.12], [6.2, 0.73, 17.3], [3.66, 2.12, 7.09], [3.66, 3.54, 7.09], [3.68, 2.12, 10.6], [4.91, 2.83, 10.6], [3.7, 2.13, 13.95], [3.7, 3.55, 13.95], [3.75, 2.13, 17.4], [4.99, 2.85, 17.42], [2.44, 4.25, 7.09], [2.44, 5.67, 7.09], [2.45, 4.25, 10.6], [3.68, 4.96, 10.6], [2.48, 4.26, 13.95], [2.48, 5.68, 13.94], [2.51, 4.27, 17.4], [3.74, 4.98, 17.42], [0.06, 5.69, 30.92], [2.03, 3.49, 30.01], [4.68, 2.12, 30.01], [-2.83, 5.09, 30.01], [0.07, 1.43, 29.39], [1.91, 5.61, 28.62], [2.9, 0.95, 28.62], [-0.93, 4.13, 28.62], [3.75, 3.56, 27.7], [5.61, 1.42, 27.07], [-2.69, 6.25, 27.07], [0.96, 3.02, 27.08], [0.07, 5.69, 26.27], [-1.8, 3.56, 25.49], [2.84, 5.14, 25.49], [2.84, 1.98, 25.49], [0.07, 1.44, 24.71], [-1.76, 5.69, 23.92], [0.98, 4.11, 23.91], [4.65, 0.88, 23.91], [3.75, 3.56, 23.19], [1.96, 1.44, 22.43], [-0.88, 3.07, 22.43], [2.81, 6.17, 22.43], [0.07, 5.69, 21.51], [1.98, 3.56, 20.84], [4.64, 2.02, 20.84], [-2.73, 5.1, 20.83], [0.07, 1.43, 20.32], [2.03, 5.77, 19.28], [2.69, 0.97, 19.28], [-0.84, 3.95, 19.28]], "largest_force_eV_per_A": 0.175}, "notes_on_the_results": {"warnings": ["C has few states at its Fermi level, which its faces, strain or doping can therefore move, and it's calculated without spin–orbit coupling. On this k-mesh its slab shows a gap of 0.28 eV, within which that level is unsure, and the standard errors allow half of it."]}, "run_times": ["structure search with the learned potential PET-MAD and D3 (104 atoms): 541 s on 16 vCPUs (AMD EPYC).", "r²SCAN+rVV10 relaxation of a slab in our DFT code, 5 runs (32 to 104 atoms): 56 to 777 s each on 16 vCPUs (AMD EPYC).", "r²SCAN+rVV10 single point of a slab in our DFT code, 2 runs (104 atoms): 255 to 320 s each on 60 vCPUs (Intel Xeon).", "r²SCAN+rVV10 single point of a slab in our DFT code, 3 runs (32 to 72 atoms): 120 to 134 s each on 16 vCPUs (AMD EPYC, Intel Xeon)."]}